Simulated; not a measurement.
{"formula": "BaLa2S4", "space_group": "I-42d", "property": "relaxed structure and formation energy", "method": {"name": "r²SCAN+rVV10", "program": "dft", "known_error": "On compounds with a large volume per atom in our tests, it missed measured formation enthalpies by 0.06 eV per atom and volumes by 1.7% on average. Its competing phases and elements may have used one too. Put on one zero, their energies agreed within 0.13 meV per atom in nine of ten, but about one magnetic run in fifty ended in another state."}, "notes": ["A learned potential took the relaxation's first steps, and DFT finished it. No distortion of lower symmetry was looked for, except any that an order of spins or orbitals brings, so the crystal may be unstable against one.", "The hull is built from a list of measured and predicted phases of these elements, in the same method. Most of those were relaxed by a learned potential and then loosely by DFT, which in a few left the potential's cell as it was.", "The formation energy is relative to bcc Ba, double hcp La and orthorhombic S₈.", "The relaxed crystal is itself among the listed phases, one from the Materials Project.", "The gap in r²SCAN+rVV10 is typically 20 to 30% too narrow, by our tests."], "structure": {"cell": {"a": 8.939, "c": 8.878}, "sites": [["Ba", "4a", 0, 0, 0], ["La", "8d", 0.3734, 0.25, 0.125], ["S", "16e", 0.0774, 0.1692, 0.3119]], "relaxed_in": "r²SCAN+rVV10", "before_relaxation": {"source": "a calculated one from the Materials Project", "space_group": "I-42d", "cell": {"a": 8.995, "c": 8.935}, "sites": [["Ba", "4a", 0, 0, 0], ["La", "8d", 0.3751, 0.25, 0.125], ["S", "16e", 0.0766, 0.1694, 0.314]]}}, "values": {"formation_energy_eV_per_atom": -2.524, "energy_above_hull_meV_per_atom": 0, "cohesive_energy_eV_per_atom": 5.81, "band_gap_eV": 2.44, "gap_is_direct": false, "least_direct_gap_eV": 2.49, "density_g_per_cm3": 5.09, "volume_Å3_per_atom": 25.34, "magnetic_order": "none", "dimensions_of_bonding": 3, "is_polar": false, "nearest_neighbours_Å": {"La–S": 2.91, "Ba–S": 3.09}, "neighbours": {"Ba": "8 S (4 at 3.09 and 4 at 3.23 Å)", "La": "8 S at 2.91 to 3.21 Å", "S": "4 La at 2.91 to 3.21 Å and 2 Ba at 3.09 and 3.23 Å"}, "lowest_mixture_of_other_formulas": [{"formula": "La2S3", "space_group": "Pnma", "share_of_atoms": 0.714, "formation_energy_eV_per_atom": -2.538, "structure_is_from": "the Materials Project"}, {"formula": "BaS", "space_group": "Fm-3m", "share_of_atoms": 0.286, "formation_energy_eV_per_atom": -2.448, "structure_is_from": "the Materials Project"}], "energy_above_that_mixture_meV_per_atom": -12}, "measured": ["Measured on BaLa2S4 (Th3P4 type, I-43d): density 5.09 g/cm³ (X-ray density)."], "notes_on_the_results": {"notes": ["Through its 8 S, Ba shares faces with 8 La, edges with 4 Ba, and corners with 8 La. Through its 8 S, La shares faces with 4 Ba and 4 La, edges with 4 La, and corners with 4 Ba and 4 La.", "Another structure of this formula, one built by analogy with a form of BaNd₂S₄, in space group Pnma, lies 3 meV per atom below the crystal, which counts as a tie, and its volume is about 9% larger.", "No moments survive from a start with parallel spins.", "The band gap is indirect, from the zone-boundary point k = (1, 0, 0) to Γ. The least direct gap lies at Γ. Here k is in the reciprocal axes of the conventional cell."]}, "run_times": {"relaxation_and_ground_state": ["The learned potential PET-MAD, first guess at the structure, which DFT may not use (14 atoms): 9 s on 4 vCPUs (AMD EPYC).", "r²SCAN+rVV10 single point, 2 runs (14 atoms): 16 s (3×3×3 k-mesh, spin-polarised) and 18 s (5×5×5 k-mesh) on 4 vCPUs (Intel Xeon).", "r²SCAN+rVV10 relaxation (14 atoms, 3×3×3 k-mesh, 5 steps): 17 s on 4 vCPUs (Intel Xeon).", "r²SCAN+rVV10 single point with band energies (14 atoms, 3×3×3 k-mesh, bands at 38 k-points): 11 s on 16 vCPUs (Intel Xeon).", "r²SCAN+rVV10 single point with band energies (14 atoms, 3×3×3 k-mesh, bands at 11 k-points): 17 s on 4 vCPUs (Intel Xeon).", "Together these used 8.1 vCPU-minutes."]}}